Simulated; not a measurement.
{"formula": "Y3MgCu2", "space_group": "P4/mmm", "property": "Bader charges", "method": {"name": "r²SCAN, with Bader's analysis of the density", "program": "our DFT code", "known_error": "In our tests on over 100 crystals, our DFT code's and VASP's mean charges of an element differed by 0.01 e in the median, and by about 0.3 e at most, in perchlorates, where our DFT code's match a calculation with all the electrons."}, "notes": ["Sites are numbered by element in the order of the structure's list, and are given only where an element's atoms differ by 0.05 e or more.", "A Bader charge is not an oxidation state: in a salt it's usually smaller, and in an alloy it also counts how the atoms share the space.", "Our own script averages the atoms' charges, and gives any maximum of the density on a bond between two like atoms of a non-metal or metalloid to those atoms.", "Electrons between the atoms, as in an electride, count as an atom's unless the density has a maximum there."], "structure": {"cell": {"a": 3.482, "c": 11.475}, "sites": [["Y", "1a", 0, 0, 0], ["Y", "2g", 0, 0, 0.2972], ["Mg", "1d", 0.5, 0.5, 0.5], ["Cu", "2h", 0.5, 0.5, 0.1555]], "relaxed_in": "r²SCAN", "starting_structure": "a calculated one from the Alexandria database"}, "values": {"mean_charges_e": {"Y": 1.35, "Mg": -0.6, "Cu": -1.73}, "charges_of_unlike_sites_e": {"Y1": 1.52, "Y2": 1.27}, "mean_basin_volumes_Å3": {"Y": 18.9, "Mg": 29.1, "Cu": 26.6}}, "ground_state": {"method": "r²SCAN", "program": "our DFT code", "energy_above_hull_meV_per_atom": 20, "magnetic_order": "none"}, "run_times": {"this_property": ["Our DFT code, r²SCAN single point with Bader charges (6 atoms, 588 k-points): 15 s on 4 vCPUs (AMD EPYC)."]}}